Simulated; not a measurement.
{"material": "amorphous SiO₂/largely crystalline HfO₂ with an oxide layer of 75% In and 25% V", "family": "dipole layers between amorphous silica and largely crystalline hafnia", "design": {"dopant": "In", "codopant": "V", "share": 25}, "added_cations_1e14_per_cm2": {"In": 5.44, "V": 1.81}, "method": "Learned potentials made this structure. NEP89 quenched the two films, and PET-MAD relaxed them, and then, with every mass set to 25 u, melted the middle of the stack at 5000 K, held it at 3200 K for 4.5 ps, cooled it to 1400 K in 9 ps and then to 100 K, and relaxed it. r²SCAN at 500 eV (PAW, Γ point, dipole correction) then relaxed it for up to 12 steps, towards 0.12 eV/Å. Atoms tagged 0 stayed where the potentials put them, and those tagged 2 moved as one body. The undoped stacks' and crystalline oxides' values were calculated beforehand in the DFT code, with the same PAW files. A threshold shift is the vacuum step of a blank, which is the same stack with a layer of HfO₂, less this stack's.", "check_against_measurements": "This method missed its check: for six elements, differences between mean shifts were 0.32 V off, where 0.25 was allowed and predicting no change gives 0.44. That supports a large change's direction, and not its size. The other quantities are unchecked. No measured shift was compared for In. No measured shift was compared for V.", "limits": "There is no silicon channel, gate metal or fixed charge, and the layer was put at the interface by hand. The potentials have no explicit long-range electrostatics. PET-MAD's energies favour large dipoles more than r²SCAN's do, so it probably exaggerates differences between layers. The slab's free faces can set its gap. The melt's height is fixed by an assumed volume for each oxide, which the added thickness mostly repeats.", "note": "This is one small glass. Its step scatters from glass to glass by 0.6 to 1.2 V, depending on the layer, so only the mean of many is a prediction. A state's shares are as the DFT code divides it among the atoms, and another division would give other shares.", "zero_of_the_shifts": "The blank only adds HfO₂ to HfO₂, which should shift nothing, yet its vacuum step lies 0.26 ± 0.05 V from that of the stack with no layer, for an unknown cause. So the zero of these shifts is unsure by about that much, and those from the blank were mostly more negative than the measured ones. This layer's mean shift is negative from the blank and positive from the stack with no layer, so the calculation doesn't show which way it moves a threshold.", "threshold_shift_of_all_cells_V": {"mean": -0.093, "standard_error": 0.066, "cells": 123, "mean_from_the_stack_with_no_layer": 0.174}, "r2SCAN": {"vacuum_step_hafnia_less_silica_eV": -2.962, "slab_gap_eV": 2.241, "highest_filled_state_shares": {"Si": 0.03, "O": 0.95, "Hf": 0.0, "In": 0.02, "V": 0.0}, "lowest_empty_state_shares": {"Si": 0.01, "O": 0.28, "Hf": 0.04, "In": 0.03, "V": 0.64}, "threshold_shift_V": 1.721, "largest_force_left_eV_per_angstrom": 0.76, "dopants": {"In": {"effective_coordination_number": 4.5, "oxygen_bond_angstrom": 2.11, "share_of_its_oxygens_on_Si": 0.68, "share_of_its_oxygens_on_Hf": 0.23}, "V": {"effective_coordination_number": 3.8, "oxygen_bond_angstrom": 1.7, "share_of_its_oxygens_on_Si": 0.12, "share_of_its_oxygens_on_Hf": 0.25}}, "Si_O_Si_bridges": 38, "oxygens_on_one_Si": 20, "O_O_bonds": 0}, "structure_from_the_learned_potentials": {"cell_angstrom": [10.5, 10.5, 29.0], "elements": "Si Si O O O O Si Si O Si Si Si O O Si O O O O O Si Si Si O Si Si O O Si Si O Si O O O O O Si Si O O O O O O O O O O O Si O Si O O O Si O O O Si O O O O O O O O Si Si O O O O O Hf Hf Hf O O O Hf O O O O O Hf O Hf O Hf O O O O Hf O O Hf O Hf Hf Hf O O Hf Hf O Hf O O O O O Hf O O O O O Hf Hf Hf O Hf O Hf O O O O O O Hf O O O O O Hf O Hf In O In In O O O In O O V O O V O In O In O O O O", "tags": "1110111010001000001010101001111100010000111001100100101001011110011001011121111112121222212121211222122211121122221211122121211222111122222211211111111111111111111111", "positions_angstrom": [[2.717, 2.536, 9.796], [8.115, 1.053, 9.123], [1.727, 5.924, 9.595], [2.651, 1.291, 7.109], [2.022, 7.53, 11.871], [6.006, 6.849, 12.277], [1.258, 8.887, 12.059], [8.625, 1.405, 6.0], [5.028, 8.891, 11.276], [2.862, 2.906, 7.04], [1.826, 6.92, 8.393], [10.411, 3.842, 5.95], [0.645, 5.4, 11.998], [6.499, 3.457, 7.273], [7.624, 4.631, 7.317], [4.256, 3.054, 6.118], [7.015, 5.874, 6.493], [8.949, 10.359, 5.577], [0.544, 2.885, 13.616], [7.37, 8.236, 5.452], [8.978, 10.04, 11.746], [3.783, 0.12, 7.147], [1.87, 5.129, 11.023], [3.461, 9.398, 6.116], [6.5, 8.148, 11.414], [7.291, 8.768, 8.658], [8.755, 1.414, 7.643], [1.159, 7.836, 18.171], [9.89, 0.875, 16.747], [7.398, 3.959, 10.134], [9.067, 0.343, 13.119], [1.218, 1.946, 14.674], [2.096, 7.242, 5.246], [6.136, 8.044, 7.768], [7.091, 1.838, 5.514], [2.417, 0.918, 14.113], [9.135, 4.276, 6.863], [0.604, 6.722, 5.734], [6.324, 7.329, 6.304], [3.176, 3.6, 8.498], [1.519, 4.656, 18.097], [10.258, 9.036, 11.51], [7.439, 2.381, 9.665], [7.843, 4.937, 8.881], [9.776, 2.42, 5.368], [7.266, 7.881, 10.004], [1.581, 8.593, 8.94], [1.421, 3.504, 6.533], [3.222, 7.095, 7.569], [8.271, 4.09, 11.459], [3.409, 7.758, 6.091], [8.639, 8.682, 7.699], [4.48, 5.595, 15.472], [4.869, 7.239, 5.582], [2.336, 9.905, 11.138], [10.0, 7.893, 5.469], [8.78, 8.806, 6.05], [1.872, 1.109, 9.431], [7.026, 10.352, 8.906], [5.867, 4.315, 10.412], [2.431, 9.837, 14.568], [5.478, 0.61, 13.246], [1.78, 3.509, 10.664], [5.224, 0.85, 6.922], [3.758, 9.966, 8.608], [0.133, 0.909, 15.339], [3.407, 5.419, 11.492], [0.204, 5.249, 5.113], [0.657, 6.54, 7.351], [2.292, 9.987, 9.439], [5.748, 2.313, 6.401], [9.002, 0.419, 10.356], [9.285, 2.982, 19.668], [9.381, 5.873, 19.472], [8.037, 2.658, 23.881], [9.054, 2.21, 17.104], [7.679, 6.372, 18.536], [5.298, 4.432, 19.758], [4.934, 8.037, 19.737], [8.38, 6.253, 16.678], [5.901, 6.456, 15.527], [2.787, 6.163, 23.875], [10.403, 7.741, 19.743], [10.479, 2.661, 23.824], [2.461, 9.632, 16.183], [8.039, 6.157, 23.876], [2.78, 9.662, 23.879], [10.433, 7.914, 21.868], [9.184, 7.91, 23.454], [8.399, 5.227, 14.159], [6.597, 9.658, 22.354], [1.215, 2.597, 20.24], [9.184, 0.907, 23.456], [1.262, 6.196, 20.256], [7.71, 4.405, 22.065], [1.886, 2.715, 15.947], [6.26, 7.851, 18.191], [3.931, 0.909, 23.454], [5.183, 0.908, 21.87], [7.712, 0.906, 22.068], [3.498, 2.63, 17.015], [5.184, 7.907, 21.867], [3.931, 7.911, 23.451], [3.933, 4.41, 23.456], [10.314, 1.11, 19.809], [6.226, 9.675, 20.072], [8.852, 10.111, 16.659], [1.347, 6.163, 22.348], [7.329, 9.682, 18.064], [6.406, 6.259, 20.248], [6.597, 6.157, 22.353], [7.711, 7.909, 22.066], [5.183, 4.408, 21.871], [10.434, 0.909, 21.868], [0.855, 9.685, 20.095], [10.48, 6.162, 23.821], [2.539, 6.341, 18.007], [6.218, 1.001, 18.176], [6.344, 2.592, 20.271], [2.461, 7.914, 22.06], [2.462, 0.912, 22.063], [3.653, 9.722, 20.005], [6.596, 2.655, 22.354], [7.689, 2.456, 18.546], [1.344, 9.663, 22.349], [8.672, 8.262, 18.907], [4.846, 0.95, 19.676], [10.475, 9.663, 23.824], [1.348, 2.662, 22.351], [2.786, 2.662, 23.88], [0.53, 0.589, 17.936], [6.863, 4.397, 18.416], [8.51, 0.562, 19.218], [7.289, 1.536, 15.012], [5.222, 9.658, 23.822], [9.184, 4.407, 23.452], [5.228, 2.658, 23.828], [5.23, 6.162, 23.827], [8.032, 9.658, 23.887], [2.462, 4.411, 22.065], [4.134, 3.006, 19.043], [0.326, 4.382, 19.687], [10.434, 4.408, 21.866], [2.268, 9.735, 18.332], [9.757, 4.192, 12.775], [4.642, 1.668, 15.77], [4.378, 0.306, 11.566], [5.181, 4.624, 12.219], [4.004, 6.031, 19.351], [1.233, 9.249, 13.647], [5.703, 3.351, 13.737], [3.881, 7.285, 12.586], [7.578, 9.182, 12.078], [6.4, 9.501, 16.168], [7.721, 6.424, 15.094], [3.396, 6.644, 16.16], [3.384, 0.876, 18.156], [5.756, 1.82, 14.429], [4.121, 5.551, 13.916], [7.952, 10.032, 14.648], [4.408, 4.362, 16.496], [4.616, 8.526, 16.076], [3.781, 8.946, 14.121], [8.164, 7.911, 14.516], [4.011, 2.031, 10.642], [3.72, 8.282, 18.047]]}, "structure_after_r2SCAN": {"cell_angstrom": [10.5, 10.5, 29.0], "elements": "Si Si O O O O Si Si O Si Si Si O O Si O O O O O Si Si Si O Si Si O O Si Si O Si O O O O O Si Si O O O O O O O O O O O Si O Si O O O Si O O O Si O O O O O O O O Si Si O O O O O Hf Hf Hf O O O Hf O O O O O Hf O Hf O Hf O O O O Hf O O Hf O Hf Hf Hf O O Hf Hf O Hf O O O O O Hf O O O O O Hf Hf Hf O Hf O Hf O O O O O O Hf O O O O O Hf O Hf In O In In O O O In O O V O O V O In O In O O O O", "tags": "1110111010001000001010101001111100010000111001100100101001011110011001011121111112121222212121211222122211121122221211122121211222111122222211211111111111111111111111", "positions_angstrom": [[2.891, 2.514, 9.831], [8.138, 1.048, 9.102], [1.938, 5.831, 9.495], [2.651, 1.291, 7.109], [2.019, 7.772, 12.698], [6.219, 7.139, 12.349], [1.426, 9.205, 12.326], [8.625, 1.405, 6.0], [5.201, 9.141, 11.352], [2.862, 2.906, 7.04], [1.826, 6.92, 8.393], [10.411, 3.842, 5.95], [0.822, 5.658, 11.735], [6.499, 3.457, 7.273], [7.624, 4.631, 7.317], [4.256, 3.054, 6.118], [7.015, 5.874, 6.493], [8.949, 10.359, 5.577], [0.804, 3.615, 13.637], [7.37, 8.236, 5.452], [9.151, 10.295, 11.703], [3.783, 0.12, 7.147], [2.134, 5.2, 10.974], [3.461, 9.398, 6.116], [6.679, 8.411, 11.437], [7.291, 8.768, 8.658], [8.755, 1.414, 7.643], [1.888, 8.548, 18.044], [10.48, 1.565, 16.65], [7.438, 3.966, 10.144], [9.21, 0.863, 12.9], [1.648, 2.725, 14.581], [2.096, 7.242, 5.246], [6.136, 8.044, 7.768], [7.091, 1.838, 5.514], [2.856, 1.739, 13.957], [9.135, 4.276, 6.863], [0.604, 6.722, 5.734], [6.324, 7.329, 6.304], [3.176, 3.6, 8.498], [2.303, 5.302, 18.009], [10.429, 9.28, 11.752], [7.544, 2.382, 9.738], [7.843, 4.937, 8.881], [9.776, 2.42, 5.368], [7.341, 7.951, 10.04], [1.632, 8.562, 9.059], [1.421, 3.504, 6.533], [3.222, 7.095, 7.569], [8.315, 4.26, 11.458], [3.409, 7.758, 6.091], [8.639, 8.682, 7.699], [4.872, 6.436, 15.386], [4.869, 7.239, 5.582], [2.536, 9.854, 11.204], [10.0, 7.893, 5.469], [8.78, 8.806, 6.05], [1.948, 1.12, 9.542], [7.026, 10.352, 8.906], [5.896, 4.247, 10.484], [2.782, 10.676, 14.477], [5.86, 1.511, 13.344], [2.176, 3.555, 10.855], [5.224, 0.85, 6.922], [3.758, 9.966, 8.608], [0.695, 1.554, 15.234], [3.6, 5.774, 11.482], [0.204, 5.249, 5.113], [0.657, 6.54, 7.351], [2.382, 9.983, 9.525], [5.748, 2.313, 6.401], [9.174, 0.416, 10.202], [9.977, 3.762, 19.499], [10.12, 6.631, 19.251], [8.758, 3.438, 23.747], [9.714, 2.944, 16.979], [8.378, 7.14, 18.389], [6.003, 5.227, 19.635], [5.624, 8.814, 19.612], [8.888, 6.922, 16.502], [6.339, 7.18, 15.351], [3.508, 6.943, 23.741], [11.123, 8.494, 19.581], [11.2, 3.441, 23.69], [3.077, 10.483, 16.079], [8.76, 6.937, 23.742], [3.501, 10.442, 23.744], [11.153, 8.694, 21.733], [9.904, 8.69, 23.32], [8.765, 5.979, 13.938], [7.317, 10.438, 22.22], [1.898, 3.354, 20.11], [9.905, 1.687, 23.322], [1.961, 6.943, 20.135], [8.431, 5.185, 21.93], [2.314, 3.469, 15.865], [6.953, 8.602, 18.096], [4.652, 1.69, 23.32], [5.904, 1.688, 21.735], [8.433, 1.686, 21.934], [3.783, 3.605, 17.118], [5.904, 8.688, 21.733], [4.652, 8.691, 23.317], [4.654, 5.19, 23.321], [10.974, 1.884, 19.682], [6.951, 10.419, 19.979], [9.402, 10.84, 16.576], [2.068, 6.943, 22.214], [7.954, 10.437, 18.02], [7.142, 7.007, 20.127], [7.318, 6.937, 22.219], [8.432, 8.69, 21.932], [5.904, 5.189, 21.737], [11.155, 1.69, 21.734], [1.57, 10.449, 19.971], [11.2, 6.942, 23.687], [3.332, 7.054, 17.807], [6.85, 1.772, 18.082], [7.051, 3.392, 20.143], [3.182, 8.694, 21.926], [3.183, 1.693, 21.928], [4.379, 10.519, 19.847], [7.317, 3.436, 22.22], [8.348, 3.228, 18.395], [2.065, 10.443, 22.214], [9.377, 9.02, 18.776], [5.478, 1.802, 19.544], [11.196, 10.443, 23.689], [2.068, 3.442, 22.216], [3.506, 3.442, 23.746], [1.128, 1.278, 17.822], [7.523, 5.16, 18.268], [9.158, 1.35, 19.127], [7.772, 2.311, 15.125], [5.942, 10.438, 23.687], [9.905, 5.187, 23.317], [5.948, 3.438, 23.694], [5.95, 6.942, 23.693], [8.753, 10.439, 23.752], [3.182, 5.192, 21.93], [4.759, 3.798, 19.078], [1.026, 5.147, 19.567], [11.154, 5.188, 21.731], [2.942, 10.499, 18.234], [9.876, 4.643, 12.63], [5.12, 2.89, 15.87], [4.629, 0.572, 11.924], [5.513, 5.101, 12.203], [4.706, 6.842, 19.276], [1.501, 10.072, 13.73], [6.373, 4.215, 13.847], [4.0, 7.636, 12.502], [7.743, 9.48, 12.029], [6.874, 10.286, 16.112], [8.161, 7.143, 14.944], [3.856, 7.683, 15.852], [3.896, 1.753, 18.111], [6.256, 2.692, 14.522], [4.387, 5.993, 13.943], [8.345, 10.802, 14.63], [4.605, 5.536, 16.761], [5.071, 9.44, 15.821], [4.123, 9.893, 13.831], [8.621, 8.65, 14.457], [4.222, 1.913, 10.524], [4.4, 9.034, 17.918]]}, "run_times": ["melt and quench of 2 cells with the learned potential PET-MAD, 64 runs (166 atoms): 2,128 to 5,548 s each on 4 vCPUs (AMD EPYC, Intel Xeon).", "r²SCAN relaxation, 127 runs (166 atoms): 118 to 1,987 s each on 16 vCPUs (AMD EPYC, Intel Xeon).", "HSE06 single point, 4 runs (166 atoms): 522 to 996 s each on 16 vCPUs (AMD EPYC, Intel Xeon)."]}